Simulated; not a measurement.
{"formula": "Ba2Ni2Rh", "space_group": "R-3m", "property": "one free layer's structure and bands, and the energy to peel it off the crystal", "method": {"name": "r²SCAN+rVV10", "program": "dft", "known_error": "Layers with moments or a Hubbard U are all but untested against measurement, and in our tests of r²SCAN+rVV10 on others its exfoliation energies lay within the wide scatter of measurements for three crystals and 35% under the one measurement for a fourth, and of gapless layers only graphene has been compared, whose work function it put 0.3 eV too low."}, "notes": ["The layer's values leave out spin–orbit coupling.", "The free layer keeps the order of spins that it has within the crystal, and no other was tried.", "r²SCAN can give a metal moments that the real one lacks, so the layer's may be false, and so may the bands that it has with them.", "The layer was relaxed with about 14 Å of vacuum between its images, keeping its symmetry, and wasn't tested for distortions or unstable vibrations. Its cell is converged to about 0.3% by its stress, with any steps made between relaxations in fixed cells.", "The space group and the ground state are the bulk crystal's, as are the sizes of the errors in the later notes, though their warnings about the method hold for the layer too."], "caution": "Some of these results are doubtful; see the notes after them.", "values": {"exfoliation_energy_meV_per_Å2": 41.4, "exfoliation_energy_meV_per_atom": 129, "layer_band_gap_eV": 0.0, "layer_states_at_fermi_level_per_eV_per_atom": 0.79, "layer_work_function_eV": 2.82, "layer_magnetic_order": "ferromagnetic", "layer_net_moment_μB_per_formula_unit": 0.93, "layer_thickness_between_outermost_nuclei_Å": 4.81, "layer_strain_when_freed_percent": 0.4, "layer_spacing_in_the_crystal_Å": 9.05, "shortest_contact_between_layers_Å": 4.16}, "structure": {"free_layer": {"layer_group_in_its_standard_setting": "p-3m1", "cell": {"a": 4.259, "b": 4.259, "gamma": 120.0}, "columns": ["element", "x", "y", "height_Å", "moment_within_its_sphere_μB"], "atoms": [["Ba", 0.6667, 0.3333, -2.405, -0.03], ["Ba", 0.3333, 0.6667, 2.405, -0.03], ["Ni", 0.3333, 0.6667, -0.328, -0.09], ["Ni", 0.6667, 0.3333, 0.328, -0.09], ["Rh", 0.0, 0.0, 0.0, -0.12]], "relaxed_in": "r²SCAN+rVV10"}, "bulk_crystal": {"cell": {"a": 4.243, "c": 27.148}, "sites": [["Ba", "6c", 0, 0, 0.4233], ["Ni", "6c", 0, 0, 0.3218], ["Rh", "3a", 0, 0, 0]], "relaxed_in": "r²SCAN+rVV10", "starting_structure": "a calculated one from the Alexandria database"}}, "ground_state": {"method": "r²SCAN+rVV10", "program": "dft", "energy_above_hull_meV_per_atom": 18, "magnetic_order": "ferromagnetic", "kind_of_order_is_decided_in_this_method": false}, "notes_on_the_results": {"notes": ["Those differ slightly, which adds to the error of any difference between the runs, and can by itself fail a check.", "The shortest contact between the crystal's layers is Ba–Ba, which may be partly a chemical bond, unlike those in the van der Waals crystals of our tests.", "The remaining notes are on the crystal's structure and ground state.", "The magnetic order is undecided, since no order with opposed spins was tried. DFT often gives a metal weak moments that the real one lacks, so this one's may not be real."]}, "run_times": {"this_property": ["r²SCAN+rVV10 single point, 14 runs (5 atoms, 1,352 k-points, spin-polarised): 18 to 52 s each on 16 vCPUs (AMD EPYC), summing to 6.2 min.", "r²SCAN+rVV10 single point, 2 runs (5 atoms, 169 k-points, spin-polarised, cell with vacuum): 73 to 84 s each on 4 vCPUs (AMD EPYC).", "r²SCAN+rVV10 relaxation in a fixed cell, 3 runs (5 atoms, 169 k-points, spin-polarised, cell with vacuum): from 51 s (3 steps) to 2.5 min (4 steps) on 16 vCPUs (AMD EPYC), summing to 4.2 min.", "r²SCAN+rVV10 single point with band energies (5 atoms, 169 k-points, bands at 115 k-points, spin-polarised, cell with vacuum): 38 s on 16 vCPUs (AMD EPYC).", "Together these used 3.1 vCPU-hours."]}}